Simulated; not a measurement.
{"series": "on bare Ta(110): HY dissociates at a bond to H", "what_changes": "the molecule HY", "about": "These values are gathered from the members' own records, and the series may have further members that aren't given here. A pair of members is compared in the methods that have both. The methods disagree on it if two put it in opposite orders, each by more than any stated margin, and it's otherwise too close to tell if one is within that margin. Signs are counted likewise. A percentage is null where the mean size is within the margin. Agreement between methods doesn't show that they're right.", "quantities": [{"quantity": "the barrier from the lowest earlier minimum on the surface to the saddle, in eV", "methods_and_checks": ["Plane-wave PAW DFT on slabs in the DFT code, with no zero-point terms. A learned potential proposed the structures, r²SCAN+rVV10 converged them, and any other method is a single point on those. This sort of step missed our check against measurements. Against 10 barriers from the gas to the dissociation of H₂, CH₄ and NH₃ on elemental metals, derived from experiments, r²SCAN+rVV10 was off by 0.34 eV on average (55% of their mean size), and too low in 9. Of 24 differences over 0.3 eV between those cases, r²SCAN+rVV10 had the right sign in 24, and was off by 0.26 eV (35%) on average. Most of the references are for a rigid face, where ours relaxes. That of H₂ on Ru is on the way in from the gas, where ours is a later saddle. No precursor was checked. RPBE has no dispersion term, so can put a state that dispersion binds, as it does a large adsorbed molecule, far too high. The methods' agreement is therefore also counted without it."], "members": [{"member": "H₂O", "r²SCAN+rVV10": 0.12, "rev-vdW-DF2": 0.15, "RPBE": 0.21}, {"member": "NH₃", "r²SCAN+rVV10": 0.61, "rev-vdW-DF2": 0.67, "RPBE": 0.91}, {"member": "N₂H₄", "r²SCAN+rVV10": 0.25, "rev-vdW-DF2": 0.31, "RPBE": 0.46}], "agreement": {"margin": 0.03, "all methods but RPBE": {"on_each_member's_sign": {"agree": 3, "disagree": 0}, "on_each_pair's_order": {"agree": 3, "disagree": 0}}, "all methods": {"on_each_member's_sign": {"agree": 3, "disagree": 0}, "on_each_pair's_order": {"agree": 3, "disagree": 0}}, "rev-vdW-DF2 against r²SCAN+rVV10": {"on_each_member's_sign": {"agree": 3, "disagree": 0}, "on_each_pair's_order": {"agree": 3, "disagree": 0}, "mean_difference": 0.05, "mean_absolute_difference_as_percent_of_the_mean_size": 15.3, "mean_absolute_difference_in_changes_between_members_as_percent_of_their_mean_size": 6.1}, "RPBE against r²SCAN+rVV10": {"on_each_member's_sign": {"agree": 3, "disagree": 0}, "on_each_pair's_order": {"agree": 3, "disagree": 0}, "mean_difference": 0.2, "mean_absolute_difference_as_percent_of_the_mean_size": 61.2, "mean_absolute_difference_in_changes_between_members_as_percent_of_their_mean_size": 42.9}}}, {"quantity": "the largest rise on the whole way from the reactants to the products, any desorption included, in eV", "methods_and_checks": ["Plane-wave PAW DFT on slabs in the DFT code, with no zero-point terms. A learned potential proposed the structures, r²SCAN+rVV10 converged them, and any other method is a single point on those. This sort of step missed our check against measurements. Against 10 barriers from the gas to the dissociation of H₂, CH₄ and NH₃ on elemental metals, derived from experiments, r²SCAN+rVV10 was off by 0.34 eV on average (55% of their mean size), and too low in 9. Of 24 differences over 0.3 eV between those cases, r²SCAN+rVV10 had the right sign in 24, and was off by 0.26 eV (35%) on average. Most of the references are for a rigid face, where ours relaxes. That of H₂ on Ru is on the way in from the gas, where ours is a later saddle. No precursor was checked. RPBE has no dispersion term, so can put a state that dispersion binds, as it does a large adsorbed molecule, far too high. The methods' agreement is therefore also counted without it."], "members": [{"member": "H₂O", "r²SCAN+rVV10": 0.12, "rev-vdW-DF2": 0.15, "RPBE": 0.21}, {"member": "NH₃", "r²SCAN+rVV10": 0.61, "rev-vdW-DF2": 0.67, "RPBE": 0.91}, {"member": "N₂H₄", "r²SCAN+rVV10": 0.25, "rev-vdW-DF2": 0.31, "RPBE": 0.46}], "agreement": {"margin": 0.03, "all methods but RPBE": {"on_each_member's_sign": {"agree": 3, "disagree": 0}, "on_each_pair's_order": {"agree": 3, "disagree": 0}}, "all methods": {"on_each_member's_sign": {"agree": 3, "disagree": 0}, "on_each_pair's_order": {"agree": 3, "disagree": 0}}, "rev-vdW-DF2 against r²SCAN+rVV10": {"on_each_member's_sign": {"agree": 3, "disagree": 0}, "on_each_pair's_order": {"agree": 3, "disagree": 0}, "mean_difference": 0.05, "mean_absolute_difference_as_percent_of_the_mean_size": 15.3, "mean_absolute_difference_in_changes_between_members_as_percent_of_their_mean_size": 6.1}, "RPBE against r²SCAN+rVV10": {"on_each_member's_sign": {"agree": 3, "disagree": 0}, "on_each_pair's_order": {"agree": 3, "disagree": 0}, "mean_difference": 0.2, "mean_absolute_difference_as_percent_of_the_mean_size": 61.2, "mean_absolute_difference_in_changes_between_members_as_percent_of_their_mean_size": 42.9}}}, {"quantity": "the saddle's energy from the gas, in eV", "methods_and_checks": ["Plane-wave PAW DFT on slabs in the DFT code, with no zero-point terms. A learned potential proposed the structures, r²SCAN+rVV10 converged them, and any other method is a single point on those. This sort of step missed our check against measurements. Against 10 barriers from the gas to the dissociation of H₂, CH₄ and NH₃ on elemental metals, derived from experiments, r²SCAN+rVV10 was off by 0.34 eV on average (55% of their mean size), and too low in 9. Of 24 differences over 0.3 eV between those cases, r²SCAN+rVV10 had the right sign in 24, and was off by 0.26 eV (35%) on average. Most of the references are for a rigid face, where ours relaxes. That of H₂ on Ru is on the way in from the gas, where ours is a later saddle. No precursor was checked. RPBE has no dispersion term, so can put a state that dispersion binds, as it does a large adsorbed molecule, far too high. The methods' agreement is therefore also counted without it."], "members": [{"member": "H₂O", "r²SCAN+rVV10": -0.76, "rev-vdW-DF2": -0.53, "RPBE": 0.01}, {"member": "NH₃", "r²SCAN+rVV10": -0.63, "rev-vdW-DF2": -0.4, "RPBE": 0.19}, {"member": "N₂H₄", "r²SCAN+rVV10": -1.63, "rev-vdW-DF2": -1.32, "RPBE": -0.48}], "agreement": {"margin": 0.03, "all methods but RPBE": {"on_each_member's_sign": {"agree": 3, "disagree": 0}, "on_each_pair's_order": {"agree": 3, "disagree": 0}}, "all methods": {"on_each_member's_sign": {"agree": 1, "disagree": 1, "too_close_to_tell": 1}, "on_each_pair's_order": {"agree": 3, "disagree": 0}}, "rev-vdW-DF2 against r²SCAN+rVV10": {"on_each_member's_sign": {"agree": 3, "disagree": 0}, "on_each_pair's_order": {"agree": 3, "disagree": 0}, "mean_difference": 0.257, "mean_absolute_difference_as_percent_of_the_mean_size": 25.5, "mean_absolute_difference_in_changes_between_members_as_percent_of_their_mean_size": 8.0}, "RPBE against r²SCAN+rVV10": {"on_each_member's_sign": {"agree": 1, "disagree": 1, "too_close_to_tell": 1}, "on_each_pair's_order": {"agree": 3, "disagree": 0}, "mean_difference": 0.913, "mean_absolute_difference_as_percent_of_the_mean_size": 90.7, "mean_absolute_difference_in_changes_between_members_as_percent_of_their_mean_size": 38.0}}}, {"quantity": "the adsorption energy, in eV", "methods_and_checks": ["Plane-wave PAW DFT on slabs in the DFT code, with no zero-point terms. A learned potential proposed the structures, r²SCAN+rVV10 converged them, and any other method is a single point on those. This sort of step missed our check against measurements. Against 10 barriers from the gas to the dissociation of H₂, CH₄ and NH₃ on elemental metals, derived from experiments, r²SCAN+rVV10 was off by 0.34 eV on average (55% of their mean size), and too low in 9. Of 24 differences over 0.3 eV between those cases, r²SCAN+rVV10 had the right sign in 24, and was off by 0.26 eV (35%) on average. Most of the references are for a rigid face, where ours relaxes. That of H₂ on Ru is on the way in from the gas, where ours is a later saddle. No precursor was checked. RPBE has no dispersion term, so can put a state that dispersion binds, as it does a large adsorbed molecule, far too high. The methods' agreement is therefore also counted without it."], "members": [{"member": "H₂O", "r²SCAN+rVV10": -0.88, "rev-vdW-DF2": -0.68, "RPBE": -0.2}, {"member": "NH₃", "r²SCAN+rVV10": -1.24, "rev-vdW-DF2": -1.06, "RPBE": -0.72}, {"member": "N₂H₄", "r²SCAN+rVV10": -1.89, "rev-vdW-DF2": -1.64, "RPBE": -0.94}], "agreement": {"margin": 0.03, "all methods but RPBE": {"on_each_member's_sign": {"agree": 3, "disagree": 0}, "on_each_pair's_order": {"agree": 3, "disagree": 0}}, "all methods": {"on_each_member's_sign": {"agree": 3, "disagree": 0}, "on_each_pair's_order": {"agree": 3, "disagree": 0}}, "rev-vdW-DF2 against r²SCAN+rVV10": {"on_each_member's_sign": {"agree": 3, "disagree": 0}, "on_each_pair's_order": {"agree": 3, "disagree": 0}, "mean_difference": 0.21, "mean_absolute_difference_as_percent_of_the_mean_size": 15.7, "mean_absolute_difference_in_changes_between_members_as_percent_of_their_mean_size": 6.9}, "RPBE against r²SCAN+rVV10": {"on_each_member's_sign": {"agree": 3, "disagree": 0}, "on_each_pair's_order": {"agree": 3, "disagree": 0}, "mean_difference": 0.717, "mean_absolute_difference_as_percent_of_the_mean_size": 53.6, "mean_absolute_difference_in_changes_between_members_as_percent_of_their_mean_size": 42.6}}}, {"quantity": "the reaction energy, in eV", "methods_and_checks": ["Plane-wave PAW DFT on slabs in the DFT code, with no zero-point terms. A learned potential proposed the structures, r²SCAN+rVV10 converged them, and any other method is a single point on those. This sort of step missed our check against measurements. Against 10 barriers from the gas to the dissociation of H₂, CH₄ and NH₃ on elemental metals, derived from experiments, r²SCAN+rVV10 was off by 0.34 eV on average (55% of their mean size), and too low in 9. Of 24 differences over 0.3 eV between those cases, r²SCAN+rVV10 had the right sign in 24, and was off by 0.26 eV (35%) on average. Most of the references are for a rigid face, where ours relaxes. That of H₂ on Ru is on the way in from the gas, where ours is a later saddle. No precursor was checked. RPBE has no dispersion term, so can put a state that dispersion binds, as it does a large adsorbed molecule, far too high. The methods' agreement is therefore also counted without it."], "members": [{"member": "H₂O", "r²SCAN+rVV10": -3.51, "rev-vdW-DF2": -3.01, "RPBE": -2.4}, {"member": "NH₃", "r²SCAN+rVV10": -2.78, "rev-vdW-DF2": -2.35, "RPBE": -1.72}, {"member": "N₂H₄", "r²SCAN+rVV10": -3.92, "rev-vdW-DF2": -3.43, "RPBE": -2.57}], "agreement": {"margin": 0.03, "all methods but RPBE": {"on_each_member's_sign": {"agree": 3, "disagree": 0}, "on_each_pair's_order": {"agree": 3, "disagree": 0}}, "all methods": {"on_each_member's_sign": {"agree": 3, "disagree": 0}, "on_each_pair's_order": {"agree": 3, "disagree": 0}}, "rev-vdW-DF2 against r²SCAN+rVV10": {"on_each_member's_sign": {"agree": 3, "disagree": 0}, "on_each_pair's_order": {"agree": 3, "disagree": 0}, "mean_difference": 0.473, "mean_absolute_difference_as_percent_of_the_mean_size": 13.9, "mean_absolute_difference_in_changes_between_members_as_percent_of_their_mean_size": 6.1}, "RPBE against r²SCAN+rVV10": {"on_each_member's_sign": {"agree": 3, "disagree": 0}, "on_each_pair's_order": {"agree": 3, "disagree": 0}, "mean_difference": 1.17, "mean_absolute_difference_as_percent_of_the_mean_size": 34.5, "mean_absolute_difference_in_changes_between_members_as_percent_of_their_mean_size": 25.4}}}]}